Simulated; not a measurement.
{"formula": "Cu2MgSiSe3S", "space_group": "Cm", "property": "self-trapping of a carrier as a small polaron", "of": {"carrier": "hole"}, "method": {"name": "r²SCAN supercell at one k-point, searched from several distortions in PBEsol, with the carrier's self-interaction avoided by taking its energy from an orbital of the distorted, neutral cell and its forces from a run with a twentieth of it", "program": "VASP 6.6.1, with our DFT code for the permittivities", "known_error": "In 34 cases in oxides and halides, of which only three were free holes, it agreed with measurement on whether a carrier traps itself."}, "notes": ["A starting distortion around a single atom was calculated for Cu, Se and S, and for no other element.", "Only a few of the crystal's bonds and sites were distorted, so a trap elsewhere isn't ruled out.", "The remaining notes are on the crystal's structure and ground state.", "r²SCAN puts Cu's and Ag's filled d levels too high, so such a compound's gap is typically 0.6 to 1.1 eV too narrow, and can close."], "structure": {"cell": {"a": 7.922, "b": 7.937, "c": 6.629, "beta": 126.18}, "sites": [["Cu", "4b", 0, 0.2359, 0], ["Mg", "2a", 0.4812, 0, 0.4739], ["Si", "2a", 0.9988, 0, 0.4828], ["Se", "2a", 0.6395, 0, 0.2252], ["Se", "4b", 0.1235, 0.2298, 0.7423], ["S", "2a", 0.0955, 0, 0.2384]], "relaxed_in": "r²SCAN", "starting_structure": "a calculated one from the Open Quantum Materials Database"}, "values": {"trapping_energy_eV": 0.0}, "ground_state": {"method": "r²SCAN", "program": "our DFT code", "energy_above_hull_meV_per_atom": 20, "magnetic_order": "none"}, "notes_on_the_results": {"notes": ["The supercell has 48 atoms, and its images lie 10.3 Å apart. In that cell, at one mean-value k-point, away from Γ, VASP relaxed seven starting distortions with PBEsol, in which none bound the hole, and then the likeliest of them with r²SCAN. In r²SCAN, at that k-point, the undistorted cell's highest filled orbital is 70% on Cu, 22% on Se and 8% on S, counting only what lies within spheres about the atoms.", "No self-trapped hole was found. From the likeliest starting structure it spread too far to count as localised in both functionals, even when the forces that it exerts on the atoms were artificially increased. So the trapping energy is given as 0. A large polaron, wider than the cell, isn't ruled out."]}, "run_times": {"this_property": ["Our DFT code, r²SCAN single point (8 atoms, 60 k-points): 13 s on 4 vCPUs (AMD EPYC).", "Our DFT code, r²SCAN DFPT Γ-point phonons, permittivity and Born charges with their ground state (8 atoms, 128 k-points, further k-points of its own for the field's response): 67 s on 16 vCPUs (AMD EPYC)."]}}